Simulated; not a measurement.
{"formula": "Hf3Zr2Rh3", "space_group": "Immm", "property": "plasma frequency and Fermi velocity", "method": {"name": "r²SCAN", "program": "The DFT code and BoltzTraP2 26.3.1", "known_error": "In our tests on 28 metals, its plasma frequencies missed the measured ones by 13% in the median and were mostly too high, most of all in the magnets Fe and FeSn, at 1.7 and 2.6 times the measured."}, "notes": ["BoltzTraP2 interpolated the bands from 1728 irreducible k-points. The sums over the Fermi surface are at 300 K, without spin–orbit coupling. The plasma frequency is Drude's, unscreened. All electrons are taken to have one mean free path λ, which isn't calculated. Correlations that make electrons heavier are left out."], "structure": {"cell": {"a": 3.438, "b": 4.571, "c": 18.704}, "sites": [["Hf", "2a", 0, 0, 0], ["Hf", "4j", 0.5, 0, 0.382], ["Zr", "4i", 0, 0, 0.2431], ["Rh", "2c", 0.5, 0.5, 0], ["Rh", "4j", 0.5, 0, 0.1164]], "relaxed_in": "r²SCAN", "starting_structure": "a calculated one from the Alexandria database"}, "values": {"plasma_frequency_eV": 4.14, "rms_fermi_velocity_1e5_m_per_s": 4.67, "resistivity_times_mean_free_path_1e-16_ohm_m2": 14.3, "lowest_plasma_frequency_eV": 2.61, "highest_plasma_frequency_eV": 5.35, "resistivity_times_mean_free_path_along_best_axis_1e-16_ohm_m2": 8.69, "resistivity_times_mean_free_path_along_worst_axis_1e-16_ohm_m2": 31.3}, "ground_state": {"method": "r²SCAN", "program": "dft", "energy_above_hull_meV_per_atom": 45, "magnetic_order": "none"}, "notes_on_the_results": {"notes": ["The plasma frequency is 5.35 eV along a, 3.99 along b and 2.61 along c, with a root mean square of 4.14. On their own k-mesh, these sums have 0.55 states per eV and atom at the Fermi level.", "The resistivity times λ is 8.69 × 10⁻¹⁶ Ω m² along a, 15.9 along b and 31.3 along c, with a harmonic mean of 14.3."]}, "run_times": {"this_property": ["r²SCAN single point with band energies (8 atoms, 336 k-points, bands at 98 k-points): 23 s on 4 vCPUs (AMD EPYC).", "r²SCAN single point with band energies, 7 runs (8 atoms, 336 k-points): from 13 s (bands at 268 k-points) to 22 s (bands at 864 k-points) on 16 vCPUs (AMD EPYC), summing to 2.2 min.", "BoltzTraP2, band interpolation and Boltzmann transport, 4 runs (8 atoms, 8 bands): from 4 s (98 irreducible k-points) to 21 s (1,728 irreducible k-points) on 4 vCPUs (AMD EPYC), summing to 38 s.", "Together these used 39 vCPU-minutes."]}}